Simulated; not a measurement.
{"formula": "Na2CuBr4", "space_group": "C2/m", "property": "magnetic ground state among collinear orders", "method": {"name": "r²SCAN+rVV10", "program": "dft", "known_error": "On insulators without a U in our tests, it told rightly whether a magnet has a net moment or is an antiferromagnet in 124 of 135, missed measured ordered moments by 0.4 μB on average, and gave an order to 9 of 22 that really have none. Its competing phases and elements may have used any of our builds. Put on one zero, their energies agreed within 0.13 meV per atom in nine of ten, but about one magnetic run in fifty ended in another state."}, "notes": ["The moments are spins alone, and a site's is that within a sphere whose radius is about 0.4 of its atom's shortest bond.", "A label such as Br1 counts that element's sites, in the structure's order.", "Without a U, the gap in r²SCAN+rVV10 of a compound with moments on an open d shell can be several times too narrow."], "caution": "Some of these results are doubtful; see the notes after them.", "values": {"magnetic_order": "antiferromagnetic", "kind_of_order_is_decided_in_this_method": true, "net_moment_μB_per_formula_unit": 0.0, "site_moments_μB": {"Cu": [0.51, -0.51], "Br1": [0.08, -0.08], "Br2": [0.08, -0.08]}, "list_of_orders": [{"order": "the ground state's order (spins opposed in all of the Cu–Cu pairs at 4.07 Å and none at 6.99 Å)", "energy_meV_per_magnetic_atom": -2.8}, {"order": "spins opposed in none of the Cu–Cu pairs at 4.07 Å and all at 6.99 Å", "energy_meV_per_magnetic_atom": -2.8}, {"order": "spins opposed in none of the Cu–Cu pairs at 4.07 Å and half at 6.99 Å", "energy_meV_per_magnetic_atom": -2.1}, {"order": "spins opposed in all of the Cu–Cu pairs at 4.07 Å and all at 6.99 Å", "energy_meV_per_magnetic_atom": -1.3}, {"order": "parallel spins", "energy_meV_per_magnetic_atom": 0}]}, "structure": {"cell": {"a": 8.27, "b": 11.269, "c": 4.074, "beta": 90.62}, "sites": [["Na", "4e", 0.25, 0.25, 0], ["Cu", "2c", 0, 0, 0.5], ["Br", "4h", 0, 0.2209, 0.5], ["Br", "4i", 0.2293, 0, 0.8794]], "relaxed_in": "r²SCAN+rVV10", "starting_structure": "a calculated one, made by putting other elements into a structure from the Materials Project or the Crystallography Open Database and relaxing it with the learned potential PET-OMat"}, "ground_state": {"method": "r²SCAN+rVV10", "program": "dft", "energy_above_hull_meV_per_atom": 41}, "notes_on_the_results": {"notes": ["By their coarse meshes of k-points, the list's energies can be several meV off.", "Spins are opposed in all of the Cu–Cu pairs at 4.07 Å. The spins form alternating (001) layers, 4.1 Å apart.", "This is the lowest state found from seven collinear starts. The list's distances and energies, per Cu, are from rougher runs with fewer k-points, on the structure relaxed from parallel spins. With the full k-points, and relaxed only where that promised a gain, this state lies 2.8 meV per Cu below parallel spins. Relaxing this order promised next to no gain, so its structure is the one to which the parallel start relaxed. The list leaves out further states, from −1.2 up."]}}